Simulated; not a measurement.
{"formula": "La2Mg3Zn2", "space_group": "C2/m", "property": "plasma frequency and Fermi velocity", "method": {"name": "r²SCAN", "program": "The DFT code and BoltzTraP2 26.3.1", "known_error": "In our tests on 28 metals, its plasma frequencies missed the measured ones by 13% in the median and were mostly too high, most of all in the magnets Fe and FeSn, at 1.7 and 2.6 times the measured."}, "notes": ["BoltzTraP2 interpolated the bands from 2360 irreducible k-points. The sums over the Fermi surface are at 300 K, without spin–orbit coupling. The plasma frequency is Drude's, unscreened. All electrons are taken to have one mean free path λ, which isn't calculated. Correlations that make electrons heavier are left out."], "values": {"plasma_frequency_eV": 2.96, "rms_fermi_velocity_1e5_m_per_s": 3.94, "resistivity_times_mean_free_path_1e-16_ohm_m2": 24.1, "lowest_plasma_frequency_eV": 2.73, "highest_plasma_frequency_eV": 3.32, "resistivity_times_mean_free_path_along_best_axis_1e-16_ohm_m2": 20.0, "resistivity_times_mean_free_path_along_worst_axis_1e-16_ohm_m2": 27.3}, "structure": {"cell": {"a": 10.046, "b": 4.763, "c": 7.454, "beta": 95.23}, "sites": [["La", "4i", 0.3576, 0, 0.6549], ["Mg", "2a", 0, 0, 0], ["Mg", "4i", 0.3295, 0, 0.1379], ["Zn", "4i", 0.0581, 0, 0.6525]], "relaxed_in": "r²SCAN", "starting_structure": "a calculated one from the Alexandria database"}, "ground_state": {"method": "r²SCAN", "program": "dft", "energy_above_hull_meV_per_atom": 53, "magnetic_order": "none"}, "notes_on_the_results": {"notes": ["The plasma frequency is 3.32 eV at 19° from the normal to the bc plane, 2.79 along b and 2.73 at 19° from c, with a root mean square of 2.96. On their own k-mesh, these sums have 0.55 states per eV and atom at the Fermi level.", "The resistivity times λ is 20.0 × 10⁻¹⁶ Ω m² at 18° from the normal to the bc plane, 26.6 along b and 27.3 at 18° from c, with a harmonic mean of 24.1."]}, "run_times": {"this_property": ["r²SCAN single point with band energies, 7 runs (7 atoms, 240 k-points): from 7 s (bands at 113 k-points) to 35 s (bands at 2,360 k-points) on 16 vCPUs (AMD EPYC), summing to 1.9 min.", "BoltzTraP2, band interpolation and Boltzmann transport, 4 runs (7 atoms, 5 bands): from 4 s (113 irreducible k-points) to 36 s (2,360 irreducible k-points) on 4 vCPUs (AMD EPYC), summing to 49 s.", "Together these used 34 vCPU-minutes."]}}